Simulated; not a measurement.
{"material": "amorphous Fe₅₈B₂₆Ta₁₆", "nominal_atomic_percent": {"B": 26.0, "Fe": 58.0, "Ta": 16.0}, "how_its_cells_were_made": "The learned potential PET-OMat-S 1.0 cooled 4 melts of about 100 atoms (starting temperature 3600 to 3900 K) at 98 to 110 K/ps, with its pressure corrected to DFT's, to 45% of their starting temperature, and then to 300 K in a few ps. VASP, in r²SCAN at one k-point, with collinear spin from a ferromagnetic start, then relaxed each glass's atoms and volume at 0 K. So fast a quench leaves more disorder than a real glass has, and the composition may really crystallise or unmix.", "cell": "Number 4 of 4. One cell's values scatter about the glass's.", "atoms_in_the_cell": {"B": 26, "Fe": 58, "Ta": 16}, "structure": {"method": "A learned potential's quench, relaxed in r²SCAN by VASP.", "cubic_cell_side_angstrom": 10.323, "positions_angstrom": {"B": [[0.61, 1.69, 6.06], [1.31, 3.08, 4.93], [2.49, 3.71, 9.16], [1.01, 9.26, 8.32], [3.76, 1.6, 6.82], [0.86, 8.05, 4.97], [3.39, 5.3, 9.33], [9.96, 1.54, 9.8], [3.58, 6.74, 5.36], [8.53, 7.56, 1.28], [6.74, 10.14, 8.91], [2.03, 10.24, 9.41], [8.29, 7.44, 8.3], [3.85, 8.49, 8.09], [6.45, 5.93, 3.66], [5.51, 2.05, 6.46], [5.55, 3.41, 5.4], [1.03, 5.69, 2.01], [9.27, 1.15, 6.29], [6.26, 4.22, 4.1], [5.01, 9.0, 4.44], [6.24, 9.65, 5.61], [1.99, 6.74, 4.77], [9.05, 2.68, 2.92], [7.04, 4.9, 0.86], [3.57, 3.51, 1.92]], "Fe": [[0.73, 1.09, 8.01], [4.07, 9.9, 2.78], [6.6, 6.98, 1.68], [4.16, 3.55, 10.29], [0.5, 3.32, 9.0], [9.67, 3.24, 6.16], [1.61, 1.7, 0.13], [8.42, 9.89, 5.05], [5.17, 5.43, 5.31], [10.15, 1.31, 1.7], [4.76, 8.15, 6.29], [3.11, 5.69, 1.09], [8.07, 6.26, 10.01], [0.57, 5.17, 5.65], [2.17, 9.81, 1.32], [8.07, 0.95, 10.23], [8.48, 7.64, 3.38], [0.1, 4.0, 3.33], [1.96, 3.04, 7.05], [1.54, 3.79, 1.22], [5.82, 1.79, 9.02], [7.1, 3.54, 6.88], [4.64, 7.19, 3.52], [4.1, 6.41, 7.75], [7.0, 4.06, 9.17], [5.21, 4.96, 2.18], [0.27, 6.58, 3.69], [3.93, 1.48, 0.98], [4.06, 9.96, 9.76], [4.39, 7.95, 1.24], [9.08, 5.67, 1.93], [0.51, 9.83, 6.03], [3.21, 1.69, 8.78], [7.53, 4.01, 2.65], [5.08, 10.29, 7.5], [2.27, 0.95, 5.28], [2.8, 5.07, 6.16], [0.45, 5.58, 10.26], [3.57, 2.96, 5.27], [2.34, 7.51, 2.57], [0.2, 7.66, 1.32], [7.71, 1.43, 2.27], [8.52, 9.53, 1.96], [6.71, 7.64, 4.9], [10.1, 1.51, 4.23], [7.21, 0.89, 7.0], [10.25, 7.54, 8.93], [6.27, 2.86, 0.83], [0.15, 9.82, 10.32], [5.34, 5.63, 10.0], [6.54, 9.95, 3.5], [8.72, 2.34, 8.23], [1.67, 5.41, 8.25], [4.66, 0.57, 5.17], [7.04, 8.73, 7.18], [8.06, 8.76, 10.08], [2.76, 10.02, 7.35], [2.88, 8.88, 4.73]], "Ta": [[5.19, 2.3, 3.16], [9.05, 9.8, 8.03], [5.78, 7.98, 9.26], [9.18, 7.57, 6.11], [2.17, 1.87, 2.93], [6.66, 6.14, 7.26], [6.02, 10.22, 0.99], [2.4, 7.82, 9.79], [9.01, 3.46, 0.54], [0.41, 9.53, 3.28], [4.56, 3.87, 7.69], [1.9, 7.56, 6.93], [2.68, 4.85, 3.6], [7.53, 2.16, 4.76], [8.36, 5.21, 4.84], [9.33, 5.2, 7.88]]}}, "density": {"method": "The volume that VASP's r²SCAN gave after the learned potential's quench.", "known_error": "Against 31 measured amorphous metals it was 3% high on average, and its root-mean-square error in a change was 9%.", "g_per_cm3": 9.68}}